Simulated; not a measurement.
{"step": "SiClCH3* → CH3* + SiCl*", "face": "hexagonal MoSi₂(10-11)", "about": "Part of a network of reactions for the thermal atomic layer deposition of MoSi2 on itself. The slab was cut from the crystal at rev-vdW-DF2's lattice (a = 4.612, c = 6.600 Å), and is 6.8 Å thick, with its lowest 45% of atoms held and Si outermost. In rev-vdW-DF2 it had the lowest surface energy, by only 0.7%, of 24 endings of 6 low-index faces that aren't polar, each in its smallest cell, at chemical potentials midway between those of the film's equilibria with its two neighbouring solids. In rev-vdW-DF2's tests of this slab with Cl, CO and an adatom, a finer k-mesh than the energies' moved an energy of adsorption by up to 0.02 eV (1.5%), a wider cell (where the site was the same) by 0.02 eV (1.3%), and more held layers by 0.03 eV (2.0%), where the percentages are of those energies' mean size. The solid MoSi2 of a cycle's reactions is the usual form, against which this one's static energy is +0.028 eV an atom in rev-vdW-DF2. The film is taken to be this form of the crystal, though it may grow in another, or be amorphous.", "method": "Plane-wave PAW DFT in our DFT code. rev-vdW-DF2 made the structures and vibrations, from starts that learned potentials proposed, and r²SCAN+rVV10, optB88-vdW and RPBE are single points on those structures. optB88-vdW is close kin to rev-vdW-DF2, so their agreement shows little, and RPBE has no dispersion, so it binds large fragments too weakly. A star marks what is adsorbed. Each fragment is alone in its cell on a clean face, where a film that grows is crowded and rough. Energies are electronic, with no zero-point energy unless they say so. The slab is Mo18Si42, with its lowest 27 atoms held, in a cell of 1.07 nm² by 22.5 Å, with a dipole correction. Its k-mesh is 2×2 shifted for structures and 3×3 for energies, which are extrapolated from a Gaussian smearing of 0.2 eV. Each energy had a search for lower electronic states. rev-vdW-DF2's also tested for a magnet, and the other methods have spin only where it found one. Wavenumbers are with the slab held still, so by the reduced mass the stretch of a bond to one of its atoms is too low, by up to about half where that atom is much the lighter. Reactants and products are each at their lowest found, and apart, from runs that aren't among those timed here. Atoms count as bonded within 1.22 times the sum of their covalent radii plus 0.1 Å, and hollows of different stacking aren't told apart.", "search": "The learned potential PET-MAD began 18 scans and 40 guesses with the bonds half made, and refined the lowest, which it also tried at 24 other places. Another learned potential climbed from 32 copies of the lowest tops. DFT tried 2 of the lowest paths, and a lower one may exist. Moves between sites and conformers are taken to be faster than the step. One calculator jumped between all these structures, which is the likely cause of any warning on its trajectory's energy.", "known_errors": ["Against 15 barriers of small molecules on Ru, Rh, Ir and NiAl, derived from measurements (three are those of functionals that match molecular beams, one of them RPBE), the mean absolute error was 0.41 eV (46% of the mean size) in rev-vdW-DF2, 0.50 (55%) in r²SCAN+rVV10, 0.35 (39%) in optB88-vdW and 0.16 (18%) in RPBE. On average rev-vdW-DF2 put the 7 from the gas 0.56 eV (77%) too low, the 5 splittings on the surface 0.29 eV (31%) too low and the 3 recombinations 0.28 eV (22%) too high. In rev-vdW-DF2, 29 differences between them of over 0.2 eV (0.87 on average) were 58% off, and 86% had the right sign. So rev-vdW-DF2 missed our pass mark (0.2 eV and 25%, with differences under 50% off and 85% right in sign). RPBE met it. Trends between faces are barely tested. No measured case had a halogen, a precursor or a large ligand, or was on Mo or a silicide.", "A random 162 steps were searched again on PET-MAD alone, about three times as hard and from another seed. In rev-vdW-DF2 its top was over 0.1 eV lower (about 14% of a typical barrier) in 24, and that much higher in 11. Only 10 of the lower ones were converged saddles that lead to the products, and those were at most 0.5 eV lower.", "As a test of the program alone, VASP made r²SCAN+rVV10 single points on the same structures for 1099 steps of smaller fragments without spin. Its barriers differed from our DFT code's by a mean 0.004 eV (0.6% of their mean size), and by at most 0.03."], "outcome": "The top is a saddle that was converged on DFT's forces, with a negative curvature along its mode. DFT relaxations from its two sides gave the structures before and after it. Those could stop at 0.05 eV/Å, so either may be a shelf and no true minimum.", "top_above_the_reactants_eV": {"rev-vdW-DF2": 1.16, "r²SCAN+rVV10": 1.16, "optB88-vdW": 1.23, "RPBE": 1.2, "range": "0.07 eV, 6% of their mean size (0.07 eV without RPBE)"}, "reaction_energy_eV": {"rev-vdW-DF2": -0.16, "r²SCAN+rVV10": -0.24, "optB88-vdW": -0.04, "RPBE": -0.21, "range": "0.20 eV, 123% of their mean size (0.20 eV without RPBE)", "signs": "agree"}, "rates": {"about": "By transition-state theory, at kT/h over the highest in free energy of the top and the two sides, with no tunnelling, diffusion or count of equivalent paths. Where two fragments meet, a constant is per site, and is to be multiplied by both coverages. The adsorbate's atoms vibrate harmonically on a rigid slab, with imaginary modes and those under 50 cm⁻¹ raised to that, which understates the entropy of what is loosely bound.", "°C": [200, 300, 400], "forward": {"rev-vdW-DF2_zero_point_change_to_the_top_eV": -0.04, "rev-vdW-DF2_prefactor_over_the_top_at_300_°C_per_s": "2.5e+12", "log10_rate_constant_per_s": {"rev-vdW-DF2": [0.4, 2.5, 4.0], "r²SCAN+rVV10": [0.4, 2.5, 4.0], "optB88-vdW": [-0.3, 2.0, 3.5], "RPBE": [0.1, 2.3, 3.8], "range": [0.7, 0.5, 0.5], "range_without_RPBE": [0.7, 0.5, 0.5]}}, "backward": {"rev-vdW-DF2_zero_point_change_to_the_top_eV": -0.03, "rev-vdW-DF2_prefactor_over_the_top_at_300_°C_per_s": "1.9e+12", "log10_rate_constant_per_s": {"rev-vdW-DF2": [-1.5, 0.9, 2.6], "r²SCAN+rVV10": [-2.4, 0.2, 2.0], "optB88-vdW": [-1.0, 1.3, 3.0], "RPBE": [-2.4, 0.1, 2.0], "range": [1.4, 1.2, 1.0], "range_without_RPBE": [1.4, 1.1, 1.0]}}}, "in_rev-vdW-DF2": {"apart": {"SiClCH3*": "Si to 1 Mo and 1 Si", "CH3*": "C to 1 Si", "SiCl*": "Si to 2 Mo and 3 Si"}, "along_the_path": {"before": {"eV_against_the_top_on_the_structures_mesh": -0.88, "parting_C1–Si5_Å": 1.88, "bonded": "Si to 1 Mo and 1 Si"}, "top": {"eV_against_the_top_on_the_structures_mesh": 0.0, "parting_C1–Si5_Å": 2.19, "bonded": "C to 1 Si; Si to 1 Mo and 2 Si"}, "after": {"eV_against_the_top_on_the_structures_mesh": -0.95, "parting_C1–Si5_Å": 3.89, "bonded": "C to 1 Si; Si to 1 Mo and 3 Si"}}, "at_the_top": {"bonds_to_the_slab_Å": {"C1–Si(s)": [2.18], "Si5–Si(s)": [2.37, 2.55], "Si5–Mo(s)": [2.41]}, "own_bonds_Å": {"C1–H2": 1.1, "C1–H3": 1.1, "C1–H4": 1.1, "C1–Si5": 2.19, "Si5–Cl6": 2.08}, "bader_charge_e": -0.3, "bader_charges_e": {"C1": -0.75, "H2": 0.06, "H3": 0.08, "H4": 0.06, "Si5": 0.98, "Cl6": -0.73}, "work_function_eV": {"clean": 5.07, "with_it": 4.76}, "d_band_centre_of_the_bonded_atoms_when_clean_eV": -0.1, "largest_move_of_a_slab_atom_Å": 0.58, "wavenumbers_cm-1": "226i 63 85 135 166 185 270 279 360 537 592 694 1192 1351 1368 2906 2948 3030", "structure_Å": "C1 0.00 0.00 1.62; H2 -0.37 -0.77 2.31; H3 1.04 -0.26 1.37; H4 0.11 0.97 2.12; Si5 -1.98 0.72 1.00; Cl6 -2.77 0.57 2.92; Si(s) -0.29 -0.46 -0.50; Mo(s) -2.70 0.17 -1.23; Si(s) -1.48 2.89 0.18"}}, "run_times": ["a search for a fragment's poses with the learned potential PET-MAD (66 atoms): 572 s on 16 vCPUs (Intel Xeon).", "a search for a step's saddles with the learned potential PET-MAD (66 atoms): 865 s on 16 vCPUs (Intel Xeon).", "rev-vdW-DF2 search for a saddle and its ends in our DFT code, with the learned potential PET-MAD choosing the steps (66 atoms): 437 s on 16 vCPUs (AMD EPYC).", "rev-vdW-DF2 relaxation of a slab in our DFT code (60 atoms): 35 s on 16 vCPUs (Intel Xeon).", "rev-vdW-DF2 single point on a slab in our DFT code, with a search for lower electronic states, 3 runs (60 to 66 atoms): 17 to 260 s each on 16 vCPUs (AMD EPYC).", "r²SCAN+rVV10 single point on a slab in our DFT code, with a search for lower electronic states, 2 runs (60 to 66 atoms): 61 to 155 s each on 16 vCPUs (AMD EPYC).", "optB88-vdW single point on a slab in our DFT code, with a search for lower electronic states, 2 runs (60 to 66 atoms): 74 to 101 s each on 16 vCPUs (Intel Xeon).", "RPBE single point on a slab in our DFT code, with a search for lower electronic states, 2 runs (60 to 66 atoms): 22 to 34 s each on 16 vCPUs (AMD EPYC, Intel Xeon).", "searches for saddles and their ends with a learned potential, and not DFT (66 atoms): 26 s on one shared H100.", "rev-vdW-DF2 force constants of an adsorbate by finite differences in our DFT code (66 atoms): 1,064 s on 16 vCPUs (Intel Xeon)."]}